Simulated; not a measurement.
{"property": "charge levels of a point defect", "host": "monoclinic ZrO₂", "formula": "ZrO2", "space_group": "P2_1/c", "defect": "Ti on a site of Zr", "symbol": "Ti_Zr", "method": "The defects' values and the gaps are calculated by DFT, and not measured. The main ones are the hybrid HSE06's, with PBE0's and r²SCAN's beside them where those were obtained. The program is the DFT code, a plane-wave PAW code, at 420 eV, with one mean-value k-point in each supercell. In every functional the cell is held at r²SCAN's lattice, and the host's sites and the distances between them are r²SCAN's. At each charge r²SCAN relaxed many starts in the small cell (sites, bonds made or broken, spins and random moves), and the best of those in the main cell. HSE06 then relaxed the best few at the charges that might be stable, with further starts where a carrier might settle on one atom. PBE0, whose gap is wider, relaxed HSE06's lowest states again. Charged cells have Kumagai and Oba's correction (Phys. Rev. B 89, 195205), by our own code, with the static permittivity. Band edges are the perfect crystal's in the same functional, a hybrid's from a coarse mesh plus r²SCAN's change to a fine one, and they aren't shifted to the measured gap. As a check of the size, r²SCAN's lowest structures were relaxed again in the large cell. There is no spin–orbit coupling, dispersion term or vibrational energy. Each run's spin is collinear and fixed. Open shells with no net spin were tried only on dangling bonds in a covalent crystal, or where some moments had turned over by themselves. Holes on separate anions were mostly tried only with parallel spins, so their net spin is undecided.", "known_error": "Against 60 measured levels of pairs, most of them in Si and none a deep one in an oxide, this method's HSE06 missed by 0.09 eV on average and by at most 0.42, so close levels or spins may be in the wrong order, and 14 of the 60 came out metastable or at or beyond a band's edge. Against 18 measured binding energies HSE06 missed by 0.21 eV on average and by at most 0.74, nearly always binding too strongly. Other functionals' values weren't checked against measurements. Levels in wide-gap oxides and nitrides are probably less sure, since they move with the share of exact exchange. The large cell moved about 95% of r²SCAN's levels and bindings by 0.09 eV or less, though it tends to move a layered host's further. Searching 61 defects again, with three times the random moves, found a lower state in HSE06 for 5 of them, by 0.2 to 0.5 eV, and at 7 of 183 stable charges.", "definitions": "Each charge has the lowest sites, shape and spin that were found for it, so a level may join states on unlike sites. Levels are thermodynamic. Stable charges, structures and unlabelled values are HSE06's. A level at or just beyond an edge is of a localised state, and may lie inside the real gap, above all where HSE06's is too narrow. Another functional's values are for the same charges, from its own valence band, and may lie outside its own gap. They're left out where no such state was obtained in it, or its lowest isn't counted. A state isn't counted if a carrier has over 30% of its weight spread on the far half of the atoms, so shallow, hydrogen-like levels are missing, and such a donor or acceptor shows as charged across the gap. Nor is one in which the host breaks down at an extreme charge, by joining its anions with more holes than the parts bring or by further atoms leaving their sites, though most that have a milder charge's shape do count, as do most pairs with v_O at +2. Such states weren't searched in full. A state's energy is its cell's less the perfect cell's, with its electrons exchanged at the valence band's top and no reservoir for its atoms. Its nearest atoms are in Å from its middle. An atom's moment is the spin in its share of the cell, which can be a neighbour's dangling bond's. A small v is a vacancy.", "notes_with_values_in_HSE06_unless_they_name_another_method": ["Some of these results are doubtful; see the notes after them."], "band_gap_eV": {"HSE06": 5.21, "PBE0": 5.97, "r2SCAN": 4.16}, "stable_charges_in_HSE06": [2, 1, 0, -1, -2], "charge_transition_levels": [{"transition": "(+2/+1)", "above_valence_band_eV": {"HSE06": 0.23, "PBE0": 0.61}, "below_conduction_band_in_HSE06_eV": 4.98}, {"transition": "(+1/0)", "above_valence_band_eV": {"HSE06": 0.39, "PBE0": 0.78, "r2SCAN": -0.24}, "below_conduction_band_in_HSE06_eV": 4.82}, {"transition": "(0/-1)", "above_valence_band_eV": {"HSE06": 3.71, "PBE0": 4.09, "r2SCAN": 3.35, "r2SCAN_in_the_large_cell": 3.35}, "below_conduction_band_in_HSE06_eV": 1.5}, {"transition": "(-1/-2)", "above_valence_band_eV": {"HSE06": 5.11, "PBE0": 5.51, "r2SCAN": 4.25, "r2SCAN_in_the_large_cell": 4.25}, "below_conduction_band_in_HSE06_eV": 0.1}], "states": [{"method": "HSE06", "charge": 2, "stable_for_fermi_levels_eV": [0.0, 0.23], "net_spin_μB": 2, "structure": "One Ti lies on a 7-fold site of Zr, with 7 O at 1.89 to 2.17 Å. Its largest moments, in μB, are 0.85 on O, 0.75 on O and 0.28 on O.", "energy_eV": {"HSE06": 1688.197}, "of_which_Kumagai_Oba_correction_eV": 0.155, "nearest_atoms": ["Ti 0.00 0.00 0.00", "O 1.34 -1.24 -0.48", "O -1.33 -1.06 0.99", "O -0.49 1.42 -1.30", "O -0.93 -1.01 -1.55", "O 1.75 1.13 0.32", "O -0.86 1.52 1.25", "O 0.98 -0.68 1.81"], "next_state_found": {"method": "HSE06", "higher_by_eV": {"HSE06": 0.1}, "net_spin_μB": 2, "structure": "One Ti lies 0.41 Å from a 7-fold site of Zr, with 6 O at 1.82 to 2.17 Å. Its largest moments, in μB, are 0.90 on O and 0.79 on O."}}, {"method": "HSE06", "charge": 1, "stable_for_fermi_levels_eV": [0.23, 0.39], "net_spin_μB": 1, "structure": "One Ti lies on a 7-fold site of Zr, with 7 O at 1.86 to 2.29 Å. Its largest moments, in μB, are 0.84 on O.", "energy_eV": {"HSE06": 1688.426}, "of_which_Kumagai_Oba_correction_eV": 0.001, "nearest_atoms": ["Ti 0.00 0.00 0.00", "O 1.26 -1.19 -0.67", "O -1.42 -0.97 0.93", "O -0.56 1.49 -1.31", "O 1.67 1.20 0.26", "O 0.84 -0.54 1.84", "O -1.03 -0.95 -1.60", "O -0.98 1.66 1.25"], "next_state_found": {"method": "HSE06", "higher_by_eV": {"HSE06": 0.06}, "net_spin_μB": 1, "structure": "One Ti lies on a 7-fold site of Zr, with 6 O at 1.84 to 2.22 Å. Its largest moments, in μB, are 0.76 on O."}}, {"method": "HSE06", "charge": 0, "stable_for_fermi_levels_eV": [0.39, 3.71], "net_spin_μB": 0, "structure": "One Ti lies on a 7-fold site of Zr, with 7 O at 1.85 to 2.39 Å.", "energy_eV": {"HSE06": 1688.816}, "of_which_Kumagai_Oba_correction_eV": 0, "nearest_atoms": ["Ti 0.00 0.00 0.00", "O 1.03 -1.35 -0.73", "O 1.51 1.14 0.26", "O 0.64 -0.60 1.80", "O -1.60 -1.02 0.90", "O -0.76 1.45 -1.36", "O -1.26 -1.04 -1.70", "O -1.23 1.64 1.23"]}, {"method": "HSE06", "charge": -1, "stable_for_fermi_levels_eV": [3.71, 5.11], "net_spin_μB": 1, "structure": "One Ti lies on a 7-fold site of Zr, with 7 O at 2.03 to 2.34 Å. Its largest moments, in μB, are 0.90 on Ti.", "energy_eV": {"HSE06": 1692.524}, "of_which_Kumagai_Oba_correction_eV": 0.147, "nearest_atoms": ["Ti 0.00 0.00 0.00", "O -1.16 -1.46 0.80", "O -1.68 1.14 -0.26", "O -0.71 -0.64 -1.82", "O 1.61 -1.11 -0.95", "O 0.69 1.50 1.46", "O 1.14 1.59 -1.18", "O 1.19 -1.06 1.71"]}, {"method": "HSE06", "charge": -2, "stable_for_fermi_levels_eV": [5.11, 5.21], "net_spin_μB": 2, "structure": "One Ti lies on a 7-fold site of Zr, with 7 O at 2.15 to 2.35 Å. Its largest moments, in μB, are 1.57 on Ti.", "energy_eV": {"HSE06": 1697.631}, "of_which_Kumagai_Oba_correction_eV": 0.453, "nearest_atoms": ["Ti 0.00 0.00 0.00", "O -1.79 1.14 -0.28", "O -1.26 -1.55 0.80", "O -0.82 -0.70 -1.89", "O 1.64 -1.15 -1.03", "O 0.65 1.55 1.51", "O 1.10 1.63 -1.21", "O 1.16 -1.09 1.72"]}], "search": {"charges_tried": [-4, -3, -2, -1, 0, 1, 2, 3], "r2SCAN_relaxations_in_the_small_cell": 480, "r2SCAN_relaxations_in_the_main_cell": 36, "HSE06_relaxations": 19}, "host_crystal": {"lattice": "relaxed in r²SCAN", "primitive_cell_Å": ["5.1540 0.0000 -0.0098", "0.0000 5.2256 0.0000", "-0.8618 0.0000 5.2606"], "atoms_Å": ["Zr 0.9036 0.2201 1.5249", "Zr 3.3885 5.0055 3.7259", "Zr 3.8195 2.8328 1.0956", "Zr 0.4727 2.3927 4.1552", "O -0.1904 3.8812 2.7459", "O 4.4826 1.3444 2.5049", "O 4.0516 1.2684 5.1352", "O 0.2405 3.9572 0.1156", "O 1.6574 0.8734 3.4432", "O 2.6348 4.3522 1.8076", "O 2.2039 3.4861 4.4379", "O 2.0883 1.7394 0.8129"], "static_permittivity_in_r2SCAN_xx_yy_zz": [22.5, 21.0, 16.8], "supercells": {"small": {"atoms": 72, "nearest_image_Å": 9.6}, "main": {"atoms": 144, "nearest_image_Å": 12.5, "matrix": [[-1, -2, -1], [1, -2, 1], [-2, 1, 1]], "k_point": [0.23, -0.23, 0.208]}, "large": {"atoms": 288, "nearest_image_Å": 16}}}, "notes_on_the_results": {"notes_with_values_in_HSE06_unless_they_name_another_method": ["Ti_Zr(+2) has a state in which atoms of the host have joined or left their sites to take the further holes, which isn't counted. It would lie under the less positive charges for a Fermi level below 0.83 eV. The state that is given lies 1.04 eV above it.", "Ti_Zr(+3) has a state in which atoms of the host have joined or left their sites to take the further holes, which isn't counted. It would lie under the less positive charges for a Fermi level below 0.62 eV.", "In HSE06 the host traps a hole by itself, 0.17 eV from the band's edge, so a further one that a defect holds no more than 0.05 eV deeper isn't counted."]}, "run_times": ["search of many r²SCAN relaxations, four at a time, in the small cell, 8 runs (72 atoms): 810 to 1,695 s each on 16 vCPUs (AMD EPYC).", "r²SCAN relaxation, in the main cell, 37 runs: 39 to 315 s each on 8 vCPUs (AMD EPYC).", "HSE06 band edges, in the primitive cell (12 atoms): 15 s on 32 vCPUs (AMD EPYC).", "r²SCAN band edges, in the primitive cell, 2 runs (12 atoms): 4 to 33 s each on 32 vCPUs (AMD EPYC).", "HSE06 relaxation, in the main cell, 20 runs: 6 to 22 s each on one H100.", "r²SCAN relaxation, in the large cell, 5 runs: 4 to 18 s each on one H100.", "PBE0 relaxation, in the main cell, 6 runs: 5 to 11 s each on one H100.", "PBE0 band edges, in the primitive cell (12 atoms): 13 s on 32 vCPUs (AMD EPYC)."]}